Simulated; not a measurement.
{"formula": "Hf2ZrTiN", "space_group": "P4/mmm", "property": "orbital make-up of the electronic states", "method": {"name": "r²SCAN, with Löwdin's projections of the states", "program": "our DFT code", "known_error": "In our tests on 61 crystals, our DFT code and VASP agreed within 0.05 eV on a centre and 1 point on a share nine times in ten, but another choice of orbitals often changes a share by 10 to 60% of itself, and typically moves a centre by 0.1 eV, or by 0.3 for an early metal's d and 0.7 for a metal's p."}, "notes": ["Our DFT code projects the states on free atoms' orbitals, made orthogonal by Löwdin's method, and our own script averages over energy, so counts and shares are approximate.", "A shell's centre is the mean energy of the middle 80% of its filled states, over all its element's atoms, and its marks are the means around their 10% and 90% points. Its count includes its share of the bonds, so a formally empty shell has one too.", "What a shell has below the lowest energy that is counted, as in the 2s bands of N, O and F, is left out, so its count can be short.", "Energies are from the Fermi level, and states are counted down to −12 eV. A shell may have gaps between its marks, so its centre is a mean and needn't be a level. Weight in a distant band can pull a mark far out, and the centre too.", "Densities of states are of both spins, and are converged to about 5%, except beside narrow peaks and in dips. Those at the Fermi level are averaged over about 0.1 eV, so beside a steep edge they take in its tail.", "The rest of the states lies in shells that aren't named, such as most elements' outer s, or in no orbital, as between the atoms. Most metals' empty p shells aren't projected on, so their neighbours' counts and shares take in part of that weight.", "These states are calculated without spin–orbit coupling, which would split Hf 5d."], "values": {"filled_shells": {"Hf 5d": {"electrons_per_atom": 2.9, "centre_eV": -1.76, "lower_mark_eV": -4.9, "upper_mark_eV": -0.4}, "Zr 4d": {"electrons_per_atom": 3.2, "centre_eV": -1.18, "lower_mark_eV": -2.7, "upper_mark_eV": -0.2}, "Ti 3d": {"electrons_per_atom": 2.7, "centre_eV": -1.58, "lower_mark_eV": -4.9, "upper_mark_eV": -0.3}, "N 2p": {"electrons_per_atom": 4.1, "centre_eV": -4.84, "lower_mark_eV": -6.1, "upper_mark_eV": -2.9}}, "states_at_the_fermi_level_per_eV_per_atom": 0.97, "mean_states_per_eV_per_atom_in_ranges_from_the_fermi_level": {"−1.5 to 0 eV": 0.99, "−0.3 to 0 eV": 0.94, "0 to 0.3 eV": 0.75, "0 to 1.5 eV": 0.69}, "shares_at_the_fermi_level_percent": {"Zr 4d": 33, "Hf 5d": 31, "Ti 3d": 19, "N 2p": 1, "the rest": 16}, "states_at_the_fermi_level_per_eV_per_atom_of_its_element": {"Hf 5d": 0.76, "Zr 4d": 1.62, "Ti 3d": 0.94, "N 2p": 0.035}}, "structure": {"cell": {"a": 4.547, "c": 4.175}, "sites": [["Hf", "2e", 0, 0.5, 0.5], ["Zr", "1a", 0, 0, 0], ["Ti", "1c", 0.5, 0.5, 0], ["N", "1d", 0.5, 0.5, 0.5]], "relaxed_in": "r²SCAN", "starting_structure": "a calculated one from the Alexandria database"}, "ground_state": {"method": "r²SCAN", "program": "our DFT code", "energy_above_hull_meV_per_atom": 117, "magnetic_order": "none"}, "notes_on_the_results": {"notes": ["Within 1.5 eV of the Fermi level the density of states, per eV and atom and averaged over about 0.1 eV, is highest (1.13) at −0.75 eV. It stays above half of that from −1.98 to +1.08 eV, which reaches beyond those 1.5 eV. Within 1.5 eV of the Fermi level it is lowest (0.55) at +1.25 eV."]}, "run_times": {"this_property": ["Our DFT code, r²SCAN single point with density of states (5 atoms, 576 k-points, 3,600-point k-mesh for the density of states): 45 s on 4 vCPUs (Intel Xeon)."]}}